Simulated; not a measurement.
{"formula": "Cu2PtAl", "space_group": "I-4m2", "property": "orbital make-up of the electronic states", "method": {"name": "r²SCAN, with Löwdin's projections of the states", "program": "our DFT code", "known_error": "In our tests on 61 crystals, our DFT code and VASP agreed within 0.05 eV on a centre and 1 point on a share nine times in ten, but another choice of orbitals often changes a share by 10 to 60% of itself, and typically moves a centre by 0.1 eV, or by 0.3 for an early metal's d and 0.7 for a metal's p."}, "notes": ["Our DFT code projects the states on free atoms' orbitals, made orthogonal by Löwdin's method, and our own script averages over energy, so counts and shares are approximate.", "A shell's centre is the mean energy of the middle 80% of its filled states, over all its element's atoms, and its marks are the means around their 10% and 90% points. Its count includes its share of the bonds, so a formally empty shell has one too.", "Energies are from the Fermi level, and states are counted down to −12 eV, or −17 for Al 3p. A shell may have gaps between its marks, so its centre is a mean and needn't be a level. Weight in a distant band can pull a mark far out, and the centre too.", "Densities of states are of both spins, and are converged to about 5%, except beside narrow peaks and in dips. Those at the Fermi level are averaged over about 0.1 eV, so beside a steep edge they take in its tail.", "The rest of the states lies in shells that aren't named, such as most elements' outer s, or in no orbital, as between the atoms. Most metals' empty p shells aren't projected on, so their neighbours' counts and shares take in part of that weight.", "These states are calculated without spin–orbit coupling, which would split Pt 5d."], "values": {"filled_shells": {"Cu 3d": {"electrons_per_atom": 9.7, "centre_eV": -3.29, "lower_mark_eV": -5.0, "upper_mark_eV": -2.0}, "Pt 5d": {"electrons_per_atom": 9.1, "centre_eV": -4.03, "lower_mark_eV": -6.1, "upper_mark_eV": -1.8}, "Al 3p": {"electrons_per_atom": 2.5, "centre_eV": -4.49, "lower_mark_eV": -7.8, "upper_mark_eV": -0.8}}, "states_at_the_fermi_level_per_eV_per_atom": 0.32, "mean_states_per_eV_per_atom_in_ranges_from_the_fermi_level": {"−1.5 to 0 eV": 0.33, "−0.3 to 0 eV": 0.3, "0 to 0.3 eV": 0.35, "0 to 1.5 eV": 0.28}, "shares_at_the_fermi_level_percent": {"Al 3p": 32, "Pt 5d": 19, "Cu 3d": 19, "the rest": 29}, "states_at_the_fermi_level_per_eV_per_atom_of_its_element": {"Cu 3d": 0.12, "Pt 5d": 0.24, "Al 3p": 0.41}}, "structure": {"cell": {"a": 3.763, "c": 7.336}, "sites": [["Cu", "2a", 0, 0, 0], ["Cu", "2c", 0, 0.5, 0.25], ["Pt", "2b", 0, 0, 0.5], ["Al", "2d", 0, 0.5, 0.75]], "relaxed_in": "r²SCAN", "starting_structure": "a calculated one from the Alexandria database"}, "ground_state": {"method": "r²SCAN", "program": "our DFT code", "energy_above_hull_meV_per_atom": 46, "magnetic_order": "none"}, "notes_on_the_results": {"notes": ["Within 1.5 eV of the Fermi level the density of states, per eV and atom and averaged over about 0.1 eV, is highest (0.58) at the lower end of that range. Within 1.5 eV of the Fermi level it is lowest (0.17) at the upper end of that range."]}, "run_times": {"this_property": ["Our DFT code, r²SCAN single point with density of states (4 atoms, 11×11×11 k-mesh, 20×20×20 k-mesh for the density of states): 46 s on 4 vCPUs (Intel Xeon)."]}}